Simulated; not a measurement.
{"formula": "LaAuGaAl2", "space_group": "Imm2", "property": "Mössbauer parameters", "of": {"nucleus": "197Au"}, "method": {"name": "r²SCAN", "program": "dft", "known_error": "Those of linear gold(I) were 11 to 38% too small, and those of square-planar gold(III) up to 1.9 mm/s off, most of all where the measured one is near zero."}, "notes": ["Spin–orbit coupling is left out, which can move the gradients at and beside Au. In our tests it moved some heavy elements' by next to nothing, and Bi's in Bi₂Se₃ by over half.", "Where the asymmetry is near 1, the signs and Vzz's axis say little.", "The line was fitted to shifts from −1.47 to +2.45 mm/s, so one outside that range may be further off."], "structure": {"cell": {"a": 4.352, "b": 4.399, "c": 10.818}, "sites": [["La", "2a", 0, 0, 0], ["Au", "2a", 0, 0, 0.3648], ["Ga", "2b", 0, 0.5, 0.236], ["Al", "2a", 0, 0, 0.5951], ["Al", "2b", 0, 0.5, 0.7418]], "relaxed_in": "r²SCAN", "starting_structure": "a calculated one from the Alexandria database"}, "values": {"sites": {"Au": {"isomer_shift_mm_per_s": null, "quadrupole_splitting_mm_per_s": 0.23, "Vzz_1e21_V_per_m2": 1.9, "asymmetry": 1.0}}}, "ground_state": {"method": "r²SCAN", "program": "dft", "energy_above_hull_meV_per_atom": 31, "magnetic_order": "none"}, "notes_on_the_results": {"notes": ["The parameters are for atoms at rest. Velocities are for the γ ray of 77.3 keV. The splitting has the sign of eQVzz, for the ground level's tabulated quadrupole moment Q of +547 mb (Stone, IAEA, INDC(NDS)-0833, 2021).", "At Au the isomer shift comes out as +4.69 mm/s.", "At Au, a coarser mesh of k-points changes the quadrupole splitting by 0.04 mm/s.", "At Au the asymmetry is so near 1 that the quadrupole splitting and Vzz have no sign.", "By Löwdin's projections in the DFT code, Au's d orbitals hold 9.52 electrons, and dxy + dx²−y² − (dxz + dyz)/2 − dz² is 0.00, with z along the axis of Vzz. These counts move charge from anions to cations, so they compare only between sites with like neighbours, and to about 0.03 electron. A positive imbalance makes Vzz more positive, but uneven p orbitals, which aren't counted, often outweigh it.", "The isomer shift is against a source in Pt, from the density at the nucleus by a straight line that is fitted to the measured shifts of 12 sites. It misses those by nearly a fifth of their range, so the shift isn't given as a value."]}, "run_times": {"this_property": ["r²SCAN single point with electric field gradients (5 atoms, 3,840 k-points): 64 s on 4 vCPUs (Intel Xeon).", "r²SCAN single point with electric field gradients on a coarser k-mesh as a check (5 atoms, 1,944 k-points): 28 s on 4 vCPUs (Intel Xeon).", "r²SCAN single point (5 atoms, 864 k-points): 26 s on 4 vCPUs (AMD EPYC).", "Together these used 7.9 vCPU-minutes."]}}